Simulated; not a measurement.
{"formula": "Hf2MoO6", "space_group": "P-1", "property": "phonon spectrum", "method": {"name": "harmonic phonons by finite displacements in r²SCAN+U", "program": "The DFT code for the forces and phonopy 4.13 for the interpolation, with our own scripts for the force constants and sums", "known_error": "In our tests of r²SCAN on magnetic insulators, mostly with a U, the highest optical frequency at Γ, without any longitudinal shift, was typically 1% from the measured one and at worst 35% (17 crystals), and the entropy, which lacks the spins' part, up to 22% too low (4)."}, "notes": ["The force constants are from frozen waves at 8 distinct wavevectors, on a superlattice that is at least 6 Å across.", "The LO–TO splitting is from Born charges and ε∞ found by perturbation theory with PBEsol+U, on the crystal as relaxed in PBEsol+U, with a U of 4.38 eV on Mo, so the longitudinal modes and the highest frequency are less sure than the rest.", "The sums over the modes are given whether or not the crystal survives to each temperature, and leave out anharmonicity, thermal expansion and the spins' part.", "An instability between the calculated wavevectors could be missed, as could a weak one to a uniform strain.", "The Debye temperature is that of a Debye spectrum with the same mean frequency, and can lie far from the usual one, which rests on the sound waves.", "The dispersion's lines are in the reciprocal axes of the conventional cell, and run from Γ up to the wave that doubles the primitive cell. A point with * is interpolated, which is least sure for the lowest branches, and can make a real mode imaginary. At ζ = 0 the longitudinal modes have their shift for that direction. On a superlattice under 10 Å across, a low mode with * can be off by half or more, as one was in our test of HfVGe. Here the interpolation may well make the lowest modes too soft.", "Wavevectors q are in the reciprocal axes of the conventional cell.", "The values leave out spin–orbit coupling.", "The remaining notes are on the crystal's structure and ground state.", "The gap in r²SCAN+U may be too narrow, but a U on Mo or W can also open a gap in a crystal that is really a metal.", "r²SCAN+U can choose the wrong magnetic order, or give one to a crystal that really has none."], "caution": "Some of these results are doubtful; see the notes after them.", "structure": {"cell": {"a": 3.314, "b": 4.043, "c": 7.915, "alpha": 75.58, "beta": 78.78, "gamma": 89.8}, "sites": [["Hf", "2i", 0.3222, 0.328, 0.3442], ["Mo", "1a", 0, 0, 0], ["O", "2i", 0.1175, 0.7941, 0.7888], ["O", "2i", 0.266, 0.7556, 0.4641], ["O", "2i", 0.4236, 0.7302, 0.1182]], "relaxed_in": "r²SCAN+U (U = 2.7 eV on Mo)", "starting_structure": "a calculated one from the Alexandria database"}, "values": {"has_imaginary_modes": false, "highest_frequency_cm-1": 784, "optical_frequencies_at_gamma_cm-1": [121, 131, 141, 182, 214, 239, 266, 280, 303, 327, 342, 359, 402, 454, 461, 474, 487, 528, 544, 545, 576, 615, 708, 783], "frequencies_at_zone_boundary_cm-1": {"q = (0, 0, 1/2)": [68, 80, 83, 91, 130, 143, 151, 193, 239, 280, 285, 326, 337, 349, 401, 420, 443, 459, 483, 535, 546, 554, 578, 595, 638, 774, 782], "q = (0, 1/2, 0)": [86, 111, 113, 133, 137, 145, 178, 227, 236, 289, 300, 314, 354, 395, 413, 433, 444, 454, 481, 513, 517, 527, 530, 581, 692, 730, 751], "q = (0, 1/2, 1/2)": [99, 112, 113, 126, 132, 143, 211, 222, 240, 276, 300, 313, 393, 394, 412, 418, 446, 476, 498, 500, 502, 535, 537, 546, 704, 724, 753], "q = (1/2, 0, 0)": [112, 115, 123, 138, 178, 180, 227, 272, 286, 289, 315, 326, 340, 395, 411, 437, 462, 476, 495, 497, 508, 562, 564, 572, 645, 674, 685], "q = (1/2, 0, 1/2)": [114, 115, 125, 136, 170, 184, 227, 271, 294, 298, 317, 318, 342, 398, 411, 438, 462, 472, 495, 501, 508, 561, 562, 573, 634, 681, 684], "q = (1/2, 1/2, 0)": [120, 125, 133, 147, 150, 197, 242, 257, 268, 274, 290, 311, 317, 334, 344, 416, 419, 455, 489, 510, 523, 546, 559, 586, 658, 692, 703], "q = (1/2, 1/2, 1/2)": [124, 126, 133, 149, 152, 184, 242, 253, 279, 284, 298, 310, 324, 331, 342, 407, 426, 452, 500, 504, 509, 555, 562, 590, 642, 700, 702]}, "dispersion_cm-1": {"(ζ, 0, 0)": {"ζ = 0": [0, 0, 0, 121, 131, 141, 182, 214, 239, 266, 281, 303, 342, 352, 359, 454, 461, 472, 487, 524, 544, 545, 576, 615, 643, 708, 783], "ζ = 1/4*": [76, 81, 126, 145, 167, 178, 196, 232, 264, 272, 293, 305, 329, 372, 418, 441, 444, 461, 489, 498, 549, 559, 568, 596, 659, 674, 739], "ζ = 1/2": [112, 115, 123, 138, 178, 180, 227, 272, 286, 289, 315, 326, 340, 395, 411, 437, 462, 476, 495, 497, 508, 562, 564, 572, 645, 674, 685]}, "(0, ζ, 0)": {"ζ = 0": [0, 0, 0, 121, 133, 141, 186, 214, 239, 269, 300, 307, 327, 359, 402, 427, 454, 461, 487, 487, 536, 545, 576, 615, 680, 711, 783], "ζ = 1/4*": [62, 77, 116, 117, 127, 138, 174, 228, 239, 269, 288, 312, 351, 368, 416, 445, 447, 450, 481, 492, 521, 543, 560, 594, 684, 726, 769], "ζ = 1/2": [86, 111, 113, 133, 137, 145, 178, 227, 236, 289, 300, 314, 354, 395, 413, 433, 444, 454, 481, 513, 517, 527, 530, 581, 692, 730, 751]}, "(0, 0, ζ)": {"ζ = 0": [0, 0, 0, 121, 132, 141, 182, 214, 239, 270, 288, 327, 338, 359, 398, 414, 454, 461, 487, 516, 537, 545, 576, 615, 626, 763, 783], "ζ = 1/4*": [38, 44, 74, 104, 124, 140, 185, 195, 238, 277, 286, 326, 338, 354, 400, 417, 450, 457, 485, 531, 541, 546, 576, 606, 633, 768, 783], "ζ = 1/2": [68, 80, 83, 91, 130, 143, 151, 193, 239, 280, 285, 326, 337, 349, 401, 420, 443, 459, 483, 535, 546, 554, 578, 595, 638, 774, 782]}}, "density_of_states": {"bin_width_cm-1": 40, "percent_of_modes": [0, 1, 7, 8, 7, 5, 7, 8, 7, 4, 7, 7, 7, 7, 6, 1, 3, 4, 2, 1]}, "mean_frequency_cm-1": 375, "mean_frequency_by_element_cm-1": {"Hf": 165, "Mo": 242, "O": 467}, "debye_temperature_of_the_mean_frequency_K": 719, "widest_gap_cm-1": 0, "zero_point_energy_meV_per_atom": 69.7, "vibrational_free_energy_meV_per_atom": {"50 K": 70, "100 K": 68, "200 K": 61, "298 K": 46, "600 K": -35, "1000 K": -197}, "vibrational_entropy_J_per_K_mol_atoms": {"50 K": 0.9, "100 K": 3.9, "200 K": 11.1, "298 K": 17.8, "600 K": 32.6, "1000 K": 44.7}, "isochoric_heat_capacity_J_per_K_mol_atoms": {"50 K": 2.3, "100 K": 6.8, "200 K": 14.4, "298 K": 18.7, "600 K": 23.0, "1000 K": 24.2}, "isochoric_specific_heat_at_298_K_J_per_g_K": 0.306, "mean_on_site_force_constant_N_per_m": {"Hf": 362, "Mo": 400, "O": 226}, "rms_displacement_along_one_axis_at_298_K_Å": null, "rms_displacement_along_one_axis_at_0_K_Å": null, "rms_displacement_by_axis_at_298_K_Å": null}, "ground_state": {"method": "r²SCAN+U", "program": "dft", "energy_above_hull_meV_per_atom": 76, "magnetic_order": "ferromagnetic", "kind_of_order_is_decided_in_this_method": false}, "notes_on_the_results": {"notes": ["No mode is imaginary at the wavevectors that were calculated. Between them the interpolation dips to 6i cm⁻¹ in a few modes, which is probably its own error.", "The optical frequencies at Γ are without the shift of the longitudinal modes, which takes none above the highest.", "The zone's boundary is listed only where a wave doubles the cell. The softest mode there has 88% of its kinetic energy on Hf and 12% on O, and moves the atoms mostly along a.", "The spectrum has no gap wider than 6 cm⁻¹.", "The displacements are unsettled and may be far off, and the sums at 50 to 200 K are less sure than the rest, since they rest on the longest waves, which the interpolation makes too soft.", "The forces are those of its calculated ferromagnetic order at 0 K.", "The remaining notes are on the crystal's structure and ground state.", "The magnetic order is undecided, since the lowest states are too close to rank with confidence.", "The gap depends on the order: in r²SCAN+U and on the same k-points, another state, with opposed spins and no net moment, has a gap that is 0.16 eV wider.", "A U works against bonds between atoms of Mo or W, and favours moments in their place. In this crystal, atoms of Mo or W have moments, and their polyhedra share edges or faces. Not all such neighbours really bond. But if these do, their moments, their couplings and the gap may be false, and a form with shorter bonds may be more stable. An oxide may also seem much more stable than it is: of 36 with such moments, the U lowered the energy above the hull in 28, and by over 100 meV per atom in 11."]}, "run_times": {"this_property": ["r²SCAN+U single point, 136 runs (spin-polarised): from 15 s (9 atoms, 256 k-points) to 58 s (18 atoms, 128 k-points) on 16 vCPUs, summing to 85 min.", "PBEsol+U single point, 4 runs (9 atoms, spin-polarised): from 7 s (48 k-points, light settings) to 14 s (108 k-points) on 4 vCPUs (AMD EPYC), summing to 42 s.", "PBEsol+U search for the lowest filling of the orbitals, 2 runs (9 atoms, 32 k-points, spin-polarised, light settings): 7 to 25 s each on 4 vCPUs (AMD EPYC).", "PBEsol+U relaxation, 2 runs (9 atoms, spin-polarised): 18 s (108 k-points, 9 steps) and 18 s (384 k-points, 2 steps) on 16 vCPUs (AMD EPYC).", "PBEsol+U single point with band energies, 3 runs (9 atoms, 384 k-points, spin-polarised): from 13 s (bands at 15 k-points) to 28 s (bands at 326 k-points) on 16 vCPUs (AMD EPYC), summing to 55 s.", "PBEsol+U DFPT permittivity and Born charges with their ground state (9 atoms, 144 k-points, 192-point k-mesh for the field's response in a reduced basis, 336-point k-mesh for the sum of the electric susceptibility, spin-polarised): 2.8 min on 16 vCPUs (AMD EPYC).", "phonopy, phonon spectrum and thermal properties from given force constants (9 atoms): 5 s on 4 vCPUs (Intel Xeon).", "phonopy, phonon density of states from given force constants (9 atoms): 3 s on 4 vCPUs (Intel Xeon).", "phonopy, phonon dispersion from given force constants (9 atoms): 2 s on 4 vCPUs (Intel Xeon).", "Together these used 24 vCPU-hours."]}}